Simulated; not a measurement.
{"title": "Diffusion of Cu through TiC, by Ti vacancies", "series": ["Cu in conducting carbides, on a metal's site", "Guests in TiC, on the Ti site"], "method": "Plane-wave PAW DFT in our DFT code, in a neutral periodic cell of the ideal crystal, of fixed size, at 0 K, with no zero-point energy or spin–orbit coupling. The learned potentials PET-MAD-S 1.6 and PET-OMat-S 1.0 proposed starting structures, and give none of the values. r²SCAN relaxed them with quicker settings: a 2×2×2 k-mesh, a smearing of 0.2 eV, coarser grids, larger cores for a host's late metals, and plane waves that fade out around 390 eV. r²SCAN's energies are single points at those structures, on a 6×6×6 mesh (interpolated from a coarser one) with that cutoff at 450 eV and a search for lower electronic and magnetic states, and are extrapolated from a smearing of 0.1 eV to none. PBEsol, RPBE and optB86b-vdW gave single points on the coarse mesh, with spin only where r²SCAN has moments and with those structures stretched to each one's own lattice, and take r²SCAN's correction for the mesh. HSE06 did likewise at r²SCAN's lattice, for r²SCAN's lowest form and highest saddle alone, though a hybrid on so coarse a mesh is unreliable in a conductor.", "search": "As the barrier was high, each potential led a search of its own. In the one that is kept, the potential found 158 forms and tried 428 paths between them. Over both, r²SCAN made 103 relaxations, screened the saddles that could matter by single points, and made 98 climbing-image elastic bands, from bent starts. No saddle's vibrations were calculated. The search allows one vacancy, within 5.6 Å of the guest, and at most one host atom on a wrong site, so it leaves out clusters of vacancies. This is diffusion through the perfect lattice, while in a real film grain boundaries are often much faster.", "definitions": "The migration barrier is the highest saddle of the lowest path found on which the guest can travel without end, over the defect's lowest form. The pair has to travel as a whole, so the vacancy must also get round the guest, or leave it and come back. A binding energy is positive where the two attract. The activation energies are the highest saddle over the lone guest on its site, with and without the cost of making the vacancy, and hold at low temperature while few guests are paired. But where a vacancy costs less than the binding energy, most guests on these sites are paired in equilibrium, so the one with equilibrium vacancies counts from the pair, and equals the migration barrier. Clusters aren't allowed for. A guest that prefers another sort of site has to pay that difference too. A removed host atom goes to a reservoir at either of two limits. Each is where the host meets that pure element (hexagonal close-packed Ti; diamond) or, if that comes first, where the other element's vacancies cost nothing. Each method has its own limits, which are named as in r²SCAN. These are outer bounds, which ignore antisites, the host's other compounds and any that the guest would form. A relaxation volume is by how much the defect would swell a free crystal, and directions are on the conventional cell's three axes.", "known_errors": "Against measurements, the main method's activation energies with equilibrium vacancies, taken at a pure element's chemical potential or midway between the two and not at these records' narrower limits, were 51% off on average (2.25 eV, and at worst 101% too high, for Mo in MoSi₂) for 10 cases in TiC, ZrC, NbC, NiAl, MoSi₂, TiSi₂, CoSi₂ and TiN, and 9 were too high. That misses our mark for the values. The other functionals erred alike. The cell's size and the search's limits explain a part. The rest, which wasn't tested, is probably that real samples are off stoichiometry, and diffuse by clusters of defects or along boundaries. So diffusion in a real film may be many decades faster. The barrier wasn't checked apart from the other terms. In tests, a final mesh 1.6 times as dense moved 9 barriers by 0.01 eV on average (0.4% of their size, and 0.03 eV at most), and 21 vacancies' formation energies by 0.03 eV on average (1.4% of their size, and 0.13 eV at most). Cells of twice the size moved 14 barriers by 0.09 eV on average (3.0% of their size, and 0.39 eV at most), and 12 vacancies' formation energies by 0.07 eV on average (2.3% of their size, and 0.29 eV at most). VASP in our DFT code's place moved 7 barriers by 0.01 eV on average (0.3% of their size, and 0.02 eV at most), and 4 vacancies' formation energies by 0.01 eV on average (0.3% of their size, and 0.02 eV at most). The search can miss a lower path or form. Of 53 routes that a test searched again, twice as hard and with other potentials, 4 ended with a saddle or a resting form over 0.1 eV lower, and 2 with one that much higher, by up to 23% of the barrier. Binding energies are less sure in proportion. The denser mesh moved 7 of them by 0.03 eV on average (9% of their size, and 0.06 eV at most), and the larger cells moved 10 by 0.04 eV (10%, and 0.14 eV at most).", "doubts": ["Some of these results are doubtful; see the notes after them."], "host": {"name": "TiC", "structure": "rock salt", "space_group": "Fm-3m (225)", "r²SCAN lattice constants, Å": [4.328, 4.328, 4.328], "r²SCAN bulk modulus, GPa": 263, "supercell": "128 sites, at least 12.24 Å from their images", "formation energy, eV per atom": {"r²SCAN": -1.04, "PBEsol": -0.93, "RPBE": -0.88, "optB86b-vdW": -0.97}, "r²SCAN mean Bader charges, e": {"Ti": 1.79, "C": -1.79}, "r²SCAN chemical potentials, in eV from the pure elements'": {"Ti-rich (where C vacancies cost nothing)": {"Ti": -1.29, "C": -0.8}, "C-rich": {"Ti": -2.09, "C": 0.0}}}, "values": {"migration barrier, eV": {"r²SCAN": 4.35, "PBEsol": 4.0, "RPBE": 3.91, "optB86b-vdW": 4.06}, "vacancy's formation energy, eV": {"against pure Ti": {"r²SCAN": 6.41, "PBEsol": 5.79, "RPBE": 5.31, "optB86b-vdW": 6.27}, "Ti-rich (where C vacancies cost nothing)": {"r²SCAN": 5.12, "PBEsol": 4.61, "RPBE": 4.05, "optB86b-vdW": 5.2}, "C-rich": {"r²SCAN": 4.32, "PBEsol": 3.94, "RPBE": 3.55, "optB86b-vdW": 4.34}}, "activation energy with equilibrium vacancies, eV": {"Ti-rich (where C vacancies cost nothing)": {"r²SCAN": 7.4, "PBEsol": 6.6, "RPBE": 6.01, "optB86b-vdW": 7.3}, "C-rich": {"r²SCAN": 6.6, "PBEsol": 5.93, "RPBE": 5.51, "optB86b-vdW": 6.44}}, "the lone vacancy": "It rebuilds itself, which gains 3.09 eV in r²SCAN with the quicker settings. Empty or shared sites: Ti, C, C. An atom of C lies off the sites, 1.49 Å from an atom of C. An atom of C lies off the sites, 1.49 Å from an atom of C.", "binding energy of the lowest pair, eV": {"r²SCAN": 2.07, "PBEsol": 2.0, "RPBE": 1.95, "optB86b-vdW": 1.96}, "activation energy at a fixed concentration of vacancies, eV": {"r²SCAN": 2.28, "PBEsol": 1.99, "RPBE": 1.96, "optB86b-vdW": 2.1}, "the path's highest hop that moves the guest": {"in which": "the guest moves 3.22 Å, an atom of C moves 1.34 Å and an atom of C moves 1.34 Å", "its top over the lowest pair, eV": {"r²SCAN": 2.5, "PBEsol": 2.7, "RPBE": 2.33, "optB86b-vdW": 2.42}}, "directions": "That barrier is for travel along [1 1 1] or any equivalent. A vacancy that goes further than 5.6 Å from the guest wasn't tried, and might open more directions at that barrier.", "migration barrier in all three dimensions (an upper bound), eV": {"r²SCAN": 4.36, "PBEsol": 4.0, "RPBE": 3.91, "optB86b-vdW": 4.06, "HSE06": 4.57}, "agreement": "r²SCAN, PBEsol, RPBE and optB86b-vdW put the migration barrier from 3.91 to 4.35 eV, a spread of 10% of r²SCAN's value."}, "rates": {"about": "Each is log₁₀ of a rate in s⁻¹, as ν exp(−E/kT) with that functional's energy. ν is 12 THz, the frequency in a sine-shaped well of the limiting hop's r²SCAN height, length and mass. That leaves out the entropy and the number of equivalent hops, which can add two or more decades, and an error of 0.1 eV is 0.75 decades at 400 °C.", "one pair's passages over the highest saddle": {"100 °C": {"r²SCAN": -45.7, "PBEsol": -40.9, "RPBE": -39.8, "optB86b-vdW": -41.8}, "400 °C": {"r²SCAN": -19.5, "PBEsol": -16.8, "RPBE": -16.2, "optB86b-vdW": -17.3}, "800 °C": {"r²SCAN": -7.3, "PBEsol": -5.7, "RPBE": -5.3, "optB86b-vdW": -6.0}}}, "the lowest form, in r²SCAN": {"form": "The guest is on a site of Ti, 0.22 Å from its centre. Empty or shared sites: C (2.3 Å from the guest), C (2.3 Å from the guest), Ti (3.3 Å from the guest). An atom of C (3.8 Å from the guest) lies off the sites, 1.46 Å from an atom of C. An atom of C (3.8 Å from the guest) lies off the sites, 1.46 Å from an atom of C.", "guest's nearest atoms' distances, Å": {"C": [2.07, 2.07, 2.12, 2.12]}, "guest's Bader charge, e": 0.42, "guest's Bader volume, Å³": 13.3, "guest's moment, μB": 0.0, "relaxation volume, Å³": -1.0, "atoms around the guest (x y z from it, Å)": "C 0.00 0.17 2.06; C 0.00 -2.06 -0.17; C -2.10 0.20 -0.20; C 2.10 0.20 -0.20; Ti 0.00 -2.00 2.00; Ti -2.12 0.17 2.00; Ti 2.12 -2.00 -0.17; Ti -2.13 -2.00 -0.17; Ti 2.13 0.17 2.00; Ti 0.00 -2.13 -2.30; Ti 0.00 2.30 2.13; Ti 2.24 2.30 -0.16; Ti -2.24 0.16 -2.30; Ti -2.23 2.32 -0.14; Ti 2.23 0.14 -2.32"}, "the highest saddle, in r²SCAN": {"on a hop in which": "an atom of C moves 2.32 Å", "guest's nearest atoms' distances, Å": {"C": [2.06, 2.1, 2.16, 2.23]}, "guest's Bader charge, e": 0.49, "guest's Bader volume, Å³": 12.6, "guest's moment, μB": 0.0, "relaxation volume, Å³": 6.0, "atoms around the guest (x y z from it, Å)": "C -2.06 0.04 0.11; C 0.17 0.03 -2.10; C 0.14 -2.15 0.07; C 0.15 2.17 0.47; C 2.38 -0.84 1.04; Ti -1.99 0.03 -2.06; Ti -2.00 -2.10 0.09; Ti 0.14 -2.12 -2.09; Ti 0.17 2.16 -2.07; Ti -2.08 2.18 0.05; Ti -2.10 0.04 2.23; Ti 0.13 -2.21 2.19; Ti 2.29 0.02 -2.21; C -0.45 2.74 1.68; Ti 2.32 2.32 0.18; Ti 2.29 -2.40 -0.09"}, "path": {"about": "Energies here are r²SCAN's with the quicker settings, over form A, which is the lowest with the final ones. These hops can be repeated without end, and each round advances the guest by 2.5 Å along [1 1 1] on average.", "forms": {"A": {"energy, eV": 0.0, "form": "The guest is on a site of Ti, 0.22 Å from its centre. Empty or shared sites: C (2.3 Å from the guest), C (2.3 Å from the guest), Ti (3.3 Å from the guest). An atom of C (3.8 Å from the guest) lies off the sites, 1.46 Å from an atom of C. An atom of C (3.8 Å from the guest) lies off the sites, 1.46 Å from an atom of C."}, "B": {"energy, eV": 1.76, "form": "The guest is on a site of Ti, 0.15 Å from its centre. Empty or shared sites: C (2.3 Å from the guest), Ti (3.2 Å from the guest). An atom of C (2.8 Å from the guest) lies off the sites, 1.33 Å from an atom of C."}, "C": {"energy, eV": 1.42, "form": "The guest is on a site of Ti, 0.07 Å from its centre. Empty or shared sites: C (2.2 Å from the guest), Ti (3.1 Å from the guest). An atom of C (3.2 Å from the guest) lies off the sites, 1.46 Å from an atom of C."}, "D": {"energy, eV": 2.27, "form": "The guest is on a site of Ti, 0.49 Å from its centre. Empty or shared sites: C (2.5 Å from the guest), C (2.5 Å from the guest), Ti (3.1 Å from the guest). An atom of C (2.0 Å from the guest) lies off the sites, 1.39 Å from an atom of C. An atom of C (3.1 Å from the guest) lies off the sites, 1.46 Å from an atom of C."}, "E": {"energy, eV": 3.31, "form": "The guest is on a site of Ti, 0.17 Å from its centre. Empty or shared sites: C (2.2 Å from the guest), C (2.3 Å from the guest), Ti (3.1 Å from the guest). An atom of C (3.2 Å from the guest) lies off the sites, 1.46 Å from an atom of C. An atom of C (3.7 Å from the guest) lies off the sites, 1.47 Å from an atom of C."}, "F": {"energy, eV": 3.45, "form": "The guest is on a site of Ti, 0.23 Å from its centre. Empty or shared sites: C (2.3 Å from the guest), C (2.4 Å from the guest), Ti (3.1 Å from the guest), Ti (3.3 Å from the guest). An atom of Ti (3.0 Å from the guest) lies off the sites, 1.93 Å from an atom of C. An atom of C (3.3 Å from the guest) lies off the sites, 1.52 Å from an atom of C. An atom of C (3.7 Å from the guest) lies off the sites, 1.4 Å from an atom of C."}, "G": {"energy, eV": 3.04, "form": "The guest is on a site of Ti, 0.21 Å from its centre. Empty or shared sites: C (2.3 Å from the guest), C (2.3 Å from the guest), Ti (3.1 Å from the guest), Ti (3.3 Å from the guest). An atom of Ti (3.0 Å from the guest) lies off the sites, 1.93 Å from an atom of C. An atom of C (3.3 Å from the guest) lies off the sites, 1.51 Å from an atom of C. An atom of C (4.1 Å from the guest) lies off the sites, 1.48 Å from an atom of C."}, "H": {"energy, eV": 1.55, "form": "The guest is on a site of Ti, 0.55 Å from its centre. Empty or shared sites: C (1.9 Å from the guest), C (2.6 Å from the guest), Ti (3.2 Å from the guest). An atom of C (1.9 Å from the guest) lies off the sites, 1.47 Å from an atom of C. An atom of C (4.0 Å from the guest) lies off the sites, 1.49 Å from an atom of C."}}, "hops": [{"from": "A", "to": "B", "in which": "an atom of C moves 2.06 Å and an atom of C moves 1.45 Å", "top, eV": 2.54}, {"from": "B", "to": "C", "in which": "an atom of C moves 0.63 Å", "top, eV": 1.83}, {"from": "C", "to": "D", "in which": "an atom of C moves 1.77 Å", "top, eV": 3.54}, {"from": "D", "to": "E", "in which": "an atom of C moves 2.32 Å", "top, eV": 4.37}, {"from": "E", "to": "F", "in which": "an atom of Ti moves 1.73 Å", "top, eV": 4.0}, {"from": "F", "to": "G", "in which": "an atom of C moves 1.0 Å", "top, eV": 3.55}, {"from": "G", "to": "H", "in which": "an atom of C moves 2.17 Å", "top, eV": 3.54}, {"from": "H", "to": "H", "in which": "the guest moves 3.22 Å, an atom of C moves 1.34 Å and an atom of C moves 1.34 Å", "top, eV": 2.51}, {"from": "H", "to": "G", "in which": "an atom of C moves 2.17 Å", "top, eV": 3.54}, {"from": "G", "to": "F", "in which": "an atom of C moves 1.0 Å", "top, eV": 3.55}, {"from": "F", "to": "E", "in which": "an atom of Ti moves 1.73 Å", "top, eV": 4.0}, {"from": "E", "to": "D", "in which": "an atom of C moves 2.32 Å", "top, eV": 4.37}, {"from": "D", "to": "C", "in which": "an atom of C moves 1.77 Å", "top, eV": 3.54}, {"from": "C", "to": "B", "in which": "an atom of C moves 0.63 Å", "top, eV": 1.83}, {"from": "B", "to": "A", "in which": "an atom of C moves 2.06 Å and an atom of C moves 1.45 Å", "top, eV": 2.54}]}, "notes_on_the_results": {"doubts": ["The search stopped with hops still untried that might give a lower path."]}, "run_times": ["r²SCAN relaxation of the perfect supercell, in our DFT code (128 atoms): 61 s on 16 vCPUs (AMD EPYC).", "r²SCAN single points at the full cutoff, on the fine mesh with a search for lower electronic states, and on the coarse mesh, in our DFT code, 7 runs (127 to 128 atoms): 269 to 978 s each on 32 vCPUs (AMD EPYC, Intel Xeon).", "single points in PBEsol, RPBE, optB86b-vdW, in our DFT code, 4 runs (127 to 128 atoms): 98 to 831 s each on 8 vCPUs (AMD EPYC).", "relaxations of a reference crystal or molecule in each functional, in our DFT code, 8 runs (1 to 8 atoms): 5 to 13 s each on 8 vCPUs (AMD EPYC).", "a search for forms and paths with the learned potential PET-OMat-S 1.0, which only proposes structures (127 atoms): 4,660 s on 8 vCPUs (AMD EPYC).", "a stretch of the search for the lowest path, which is many r²SCAN relaxations and elastic bands, in our DFT code, 14 runs (127 atoms): 1,458 to 3,158 s each on 16 vCPUs (AMD EPYC).", "a search for forms and paths with the learned potential PET-MAD-S 1.6, which only proposes structures (127 atoms): 8,757 s on 8 vCPUs (Intel Xeon).", "single points in HSE06, in our DFT code (127 atoms): 43 s on one H200.", "a search for single sites' forms with the learned potential PET-OMat-S 1.0, which only proposes structures, 2 runs (127 to 128 atoms): 111 to 456 s each on 4 vCPUs (AMD EPYC).", "r²SCAN relaxations of one site, in our DFT code, 2 runs (127 to 128 atoms): 39 to 619 s each on 8 vCPUs (AMD EPYC)."]}